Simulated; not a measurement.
{"formula": "CuI", "space_group": "F-43m", "property": "relaxed structure and ground state", "method": {"name": "vdW-DF-cx", "program": "VASP 6.6.1", "in_general": "The crystal is relaxed with density functional theory in VASP, a plane-wave PAW code, using vdW-DF-cx, a nonlocal van der Waals functional, with spin. DFT starts from a learned potential's guess (PET-MAD or PET-OMat) where that lies near the starting structure, and from the starting structure too where the guess goes far. A few collinear magnetic orders are tried wherever a moment survives, and the relaxation keeps the starting symmetry unless such an order lowers it. All this is at 0 K, for perfectly ordered crystals, without zero-point energy, spin–orbit coupling or a Hubbard U. VASP gives the energies, forces and stresses, and our own optimiser moves the atoms and the cell, with the stress corrected for the finite cutoff.", "caveats": ["Spin–orbit coupling, which is left out, may narrow this gap. In our tests on 207 iodides, pooled over methods from PBE and r²SCAN to hybrids and G₀W₀, it took 0.2 eV off the gap in the median, and up to 0.5."]}, "structure": {"cell": {"a": 5.982}, "sites": [["Cu", "4a", 0, 0, 0], ["I", "4c", 0.25, 0.25, 0.25]], "relaxed_in": "vdW-DF-cx", "starting_structure": "a measured one from the Crystallography Open Database", "before_relaxation": {"space_group": "F-43m", "cell": {"a": 6.054}, "sites": [["Cu", "4a", 0, 0, 0], ["I", "4c", 0.25, 0.25, 0.25]]}}, "values": {"volume_Å3_per_atom": 26.76, "density_g_per_cm3": 5.91, "formation_energy_eV_per_atom": -0.093, "band_gap_eV": 1.18, "least_direct_gap_eV": 1.18, "magnetic_order": "none"}, "measured": ["Measured at an unlisted temperature: a = 6.054 Å (Hull and Keen, Physical Review B, 1994; COD 9013920). The relaxed volume is 3.5% smaller."], "notes_on_the_results": {"notes": ["Relaxed CuI: space group F-43m, 2 atoms in the primitive cell, 26.76 Å³ per atom, 5.91 g/cm³", "Neighbours: Cu has 4 I at 2.59 Å [CuI₄ tetrahedron]. I has 4 Cu at 2.59 Å.", "Formation energy: −0.093 eV per atom, from fcc Cu (space group Fm-3m) and solid I₂ (space group Cmce).", "Magnetism: no moments. No lower state came from starting with parallel or opposed spins.", "Band gap (vdW-DF-cx): 1.18 eV, direct, at Γ. Spin–orbit coupling, which is left out, may narrow this gap. In our tests on 207 iodides, pooled over methods from PBE and r²SCAN to hybrids and G₀W₀, it took 0.2 eV off the gap in the median, and up to 0.5."]}, "run_times": {"this_calculation": ["VASP, vdW-DF-cx single point, 5 runs: from 10 s (2 atoms, 5×5×5 k-mesh, light settings) to 21 s (2 atoms, 128 k-points, light settings) on 16 vCPUs, summing to 77 s.", "The learned potential PET-OMat, finite-difference Hessian to precondition DFT's relaxation (2 atoms): 10 s on 4 vCPUs (AMD EPYC).", "VASP, vdW-DF-cx relaxation (2 atoms, 5×5×5 k-mesh, 3 steps): 18 s on 16 vCPUs (AMD EPYC).", "VASP, vdW-DF-cx single point with band energies (2 atoms, 6×6×6 k-mesh, bands at 53 k-points): 15 s on 16 vCPUs (AMD EPYC).", "Together these used 30 vCPU-minutes."]}}